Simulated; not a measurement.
{"formula": "BaCuSF", "space_group": "P4/nmm", "property": "spin–orbit splittings at the band edges", "method": {"name": "r²SCAN with spin–orbit coupling", "program": "dft", "known_error": "In our tests on 11 semiconductors with no atom heavier than tellurium, r²SCAN's split-off energies were typically 5% under the measured ones (in Carrier and Wei, arXiv:cond-mat/0403409), while its gaps are usually too narrow, and its spin splittings have had only one test against measurement (Sakano et al., arXiv:1205.3005)."}, "notes": ["The bands, and so the gap, were made self-consistent with spin–orbit coupling, with no atom moved.", "The crystal has an inversion, which with time reversal keeps every level twofold, so no band's spins are split.", "The remaining notes are on the crystal's structure and ground state.", "r²SCAN puts Cu's and Ag's filled d levels too high, so such a compound's gap is typically 0.6 to 1.1 eV too narrow, and can close."], "structure": {"origin_choice": 2, "cell": {"a": 4.091, "c": 9.074}, "sites": [["Ba", "2c", 0.25, 0.25, 0.3209], ["Cu", "2a", 0.75, 0.25, 0], ["S", "2c", 0.25, 0.25, 0.8568], ["F", "2b", 0.75, 0.25, 0.5]], "relaxed_in": "r²SCAN", "starting_structure": "a calculated one from the Materials Project"}, "values": {"r²SCAN_gap_without_the_coupling_eV": 1.86, "r²SCAN_gap_with_the_coupling_eV": 1.84, "valence_top_at": "Γ", "conduction_bottom_at": "Γ", "valence_spin_splitting_meV": 0, "valence_spin_splitting_coefficient_α_eV_Å": 0, "conduction_spin_splitting_meV": 0, "conduction_spin_splitting_coefficient_α_eV_Å": 0}, "measured": ["Measured: band gap 3.2 eV (298 K, bulk sample, undoped).", "Measured: band gap 3.2 eV (optical measurement).", "Measured: band gap 3.2 eV (P4/nmm, 298 K, bulk, undoped)."], "ground_state": {"method": "r²SCAN", "program": "dft", "energy_above_hull_meV_per_atom": 0, "magnetic_order": "none"}, "notes_on_the_results": {"notes": ["Without the coupling, neither edge is a threefold level that lies clear of the other bands, so no split-off energy is given."]}, "run_times": {"this_property": ["r²SCAN+SOC single point with band energies (8 atoms, 64 k-points, with a search for the band edges): 43 s on 16 vCPUs (AMD EPYC)."]}}